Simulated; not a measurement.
{"formula": "YP5O14", "space_group": "C2/c", "property": "point defect", "of": {"defect": "interstitial O"}, "method": {"name": "r²SCAN supercell at one k-point, searched from several starting structures in PBEsol, relaxed in VASP, given its energies by single points in our DFT code, corrected for its size, and set against HSE06's band edges", "program": "VASP 6.6.1 for the supercells' structures, with our DFT code for their energies, our DFT code for the band edges and the permittivity, and pydefect 0.10.1 for the correction", "known_error": "This sort of defect wasn't checked systematically, but donors' levels deeper than 0.1 eV were 0.4 eV from measured ones on average, and anion vacancies' 0.6 eV; formation energies were 0.5 eV off for Schottky and Frenkel pairs, nearly all in halides, and a like calculation of neutral oxygen vacancies was 0.8 eV off. All those tests but the oxygen vacancies' had VASP's energies for the supercells, and not our DFT code's. The cells weren't relaxed again in our DFT code, which would usually change the energies only slightly. A capture's relaxation and emission peak are more sensitive to that."}, "notes": ["Charges from +2 to −2 were calculated, in a supercell of 80 atoms whose images lie 9.1 Å apart. There, at one mean-value k-point, away from Γ, VASP relaxed 16 defect structures with PBEsol, and then, with r²SCAN, the best at each charge that the defect held. A relaxation stops, often at its first step in the second functional, once it is predicted to gain under 4 meV more in the first or 8 meV in the second, and that gain is counted. One that runs out of steps may have up to 50 meV left. The size correction (after Kumagai and Oba) uses a static permittivity of 5.6 to 6.1 by axis.", "The remaining notes are on the crystal's structure and ground state.", "The gap in r²SCAN is typically 20 to 30% too narrow, by our tests."], "caution": "Some of these results are doubtful; see the notes after them.", "values": {"host_band_gap_eV": 7.5, "stable_charges": [2, 1, 0, -1, -2], "transition_levels": [{"charges": "+2/+1", "above_valence_band_eV": 0.2, "below_conduction_band_eV": 7.3}, {"charges": "+1/0", "above_valence_band_eV": 1.91, "below_conduction_band_eV": 5.58}, {"charges": "0/-1", "above_valence_band_eV": 2.58, "below_conduction_band_eV": 4.92}, {"charges": "-1/-2", "above_valence_band_eV": 2.84, "below_conduction_band_eV": 4.66}], "formation_energy_with_fermi_level_at_valence_band_top_eV": {"+2": 1.33, "+1": 1.53, "0": 3.44, "-1": 6.02, "-2": 8.86}, "formation_energy_with_fermi_level_in_mid_gap_eV": null, "growth_for_these_energies": {"favours_the_defect": "most", "chemical_potentials_from_elements_at_0_K_eV": {"O": -1.1}, "in_equilibrium_with": ["O₂ gas at 1000 K and 1 bar"]}, "opposite_growth": {"chemical_potentials_from_elements_at_0_K_eV": {"O": -3.05}, "in_equilibrium_with": ["elemental P", "solid YP₃O₉ from the Materials Project"], "adds_to_formation_energy_eV": 1.95}, "unpaired_electrons": {"+2": 0, "+1": 1, "0": 0, "-1": 1, "-2": 0}}, "structure": {"cell": {"a": 12.919, "b": 12.791, "c": 12.467, "beta": 91.43}, "sites": [["Y", "4e", 0, 0.0201, 0.25], ["Y", "4e", 0, 0.4684, 0.25], ["P", "8f", 0.0239, 0.3486, 0.5336], ["P", "8f", 0.146, 0.034, 0.9996], ["P", "8f", 0.1488, 0.1683, 0.6029], ["P", "8f", 0.1779, 0.2483, 0.2605], ["P", "8f", 0.1823, 0.3632, 0.8906], ["O", "8f", 0.0239, 0.3983, 0.4273], ["O", "8f", 0.0602, 0.4028, 0.6327], ["O", "8f", 0.0769, 0.0655, 0.087], ["O", "8f", 0.0855, 0.2393, 0.5223], ["O", "8f", 0.0899, 0.1287, 0.693], ["O", "8f", 0.0918, 0.3019, 0.9437], ["O", "8f", 0.113, 0.038, 0.8863], ["O", "8f", 0.1161, 0.1549, 0.2844], ["O", "8f", 0.1291, 0.3491, 0.2322], ["O", "8f", 0.1527, 0.4516, 0.8219], ["O", "8f", 0.1935, 0.0822, 0.5273], ["O", "8f", 0.2419, 0.2731, 0.8348], ["O", "8f", 0.2441, 0.2375, 0.636], ["O", "8f", 0.2496, 0.3966, 0.9916]], "relaxed_in": "r²SCAN", "starting_structure": "a calculated one from the Materials Project"}, "ground_state": {"method": "r²SCAN", "program": "our DFT code", "energy_above_hull_meV_per_atom": 0, "magnetic_order": "none"}, "notes_on_the_results": {"notes": ["Aligned by the mean electrostatic potential, HSE06's valence-band top lies 0.85 eV below r²SCAN's, and its conduction-band bottom 0.41 eV above r²SCAN's, whose gap is 6.24 eV with the supercell's settings. Unless it is said below, a deep level stays put while those edges move, so its depth changes by that edge's shift.", "The formation energies and levels are from single points in our DFT code with r²SCAN, at the same k-point, on the structures that VASP relaxed: the perfect cell's and the defect's at charges of +2, +1, 0, −1 and −2. The elements' energies are our DFT code's too, as the chemical potentials are. The structures, the spins, the orbitals that decide which states count and the relaxation that follows a capture are VASP's. So are r²SCAN's own gap and band edges above, and the energy by which the perfect crystal traps a carrier, which therefore compares only roughly with the energies here.", "At a charge of −2, it has 1 P at 1.48 Å, and one P atom has moved 1.2 Å towards it. At a charge of −1, with one unpaired electron and 94% of the atoms' spin on three O, it has 1 P at 1.49 Å, and one P atom has moved 0.8 Å towards it. At a charge of 0, it has 1 O at 1.55 Å and 1 P at 1.69 Å. At a charge of +1, with one unpaired electron and 78% of the atoms' spin on one O, it has 1 O at 1.39 Å. At a charge of +2, it has 2 O at 1.44 to 1.54 Å.", "From its element at 0 K, whatever else that would form, it costs 1.10 eV less.", "That near the valence-band top, and at so high a charge, (+2/+1) may not lie in the gap at all, given the error of the correction for the cell's size.", "O₂ is taken as no richer than at 1000 K and 1 bar, and all else is at 0 K. With the Fermi level less than 3.07 eV below the conduction-band bottom its energy is below zero, so it would form until it had pushed the Fermi level back.", "The level (+2/+1) lies inside r²SCAN's own valence band, and would leave the gap if it moved with that edge to HSE06's. By this method, the last hole at a charge of +2 is bound hardly more deeply, if at all, than one that traps itself in the perfect crystal, which gains 1.08 eV with its self-interaction avoided. So it may belong or pass to the host, and that charge may not be stable. Each charge's spin was chosen at a k-point that splits degenerate levels, and in PBEsol unless another came close there, so a higher one may be the true one. Only its likeliest places were calculated, so a lower one may have been missed. Only the nearest neighbours are listed, so longer bonds may be left out. HSE06 often makes so wide a gap too narrow, by a few tenths of an eV or, in the widest, by over 2 eV, so levels may lie further from one edge or both than is given, and one just inside the true gap may be missed. The edges' error also passes into the formation energies of charged states, and of those with a shallow or localised carrier.", "At one or more charges, the potentials at the distant atoms, on which the correction for the supercell's size is aligned, disagree among themselves. So that correction is unusually uncertain there, and the values that it's likeliest to spoil aren't given."]}, "run_times": {"this_property": ["Our DFT code, r²SCAN single point (80 atoms, 12 k-points): 15 s on 16 vCPUs (AMD EPYC).", "Our DFT code, HSE06 single point with band energies (80 atoms, 9 k-points, bands at 1 k-point): 5.8 min on 32 vCPUs (AMD EPYC).", "Our DFT code, r²SCAN single point with band energies (80 atoms, 30 k-points, bands at 4 k-points): 22 s on 16 vCPUs (AMD EPYC).", "Our DFT code, r²SCAN DFPT Γ-point phonons, permittivity and Born charges with their ground state (80 atoms, 12 k-points, further k-points of its own for the field's response): 7.9 min on 16 vCPUs (AMD EPYC).", "pydefect, finite-size charge corrections, 17 runs: 2 to 3 s each on 4 vCPUs, summing to 36 s.", "Our DFT code, r²SCAN single point, 6 runs (1 k-point): from 14 s (81 atoms) to 52 s (81 atoms, spin-polarised, charged cell) on 4 vCPUs (Intel Xeon), summing to 3.5 min.", "Its runs, timed or not, include those on the perfect crystal, and any on an element, but not those behind its hull of competing phases."]}}